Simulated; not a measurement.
{"formula": "GaGeO3", "space_group": "P-31m", "property": "Raman spectrum", "method": {"name": "harmonic modes at Γ, from force constants, Born charges and Raman tensors by perturbation theory in r²SCAN, with Placzek's formula for a powder's areas at 532 nm and 300 K, off resonance", "program": "The DFT code, with our own scripts for the modes, their symmetries and their areas", "known_error": "In our tests on 40 insulators, half of 110 measured Raman lines were met within 1.4%, and nine in ten within 7%; the line of largest area was the one that is measured strongest in 8 of 10 crystals (whose spectra we took from memory), and no efficiency was set against a measured one."}, "notes": ["Strongest means of largest area. Widths aren't calculated, and a narrow line may stand taller.", "Only a few kinds of bond are examined in naming a mode's motion, so it may also stretch others.", "The remaining notes are on the crystal's structure and ground state.", "The gap in r²SCAN is typically 20 to 30% too narrow, by our tests."], "caution": "Some of these results are doubtful; see the notes after them.", "structure": {"cell": {"a": 4.956, "c": 5.845}, "sites": [["Ga", "2c", "1/3", "2/3", 0], ["Ge", "2e", 0, 0, 0.2933], ["O", "6k", 0.3378, 0, 0.1868]], "relaxed_in": "r²SCAN", "starting_structure": "a calculated one from the Alexandria database"}, "values": {"lines_allowed_by_symmetry": 8, "strongest_line_cm-1": 458, "strongest_line_percent_of_area": 29, "strongest_line_efficiency_1e-9_per_cm_per_sr": 100, "total_efficiency_1e-9_per_cm_per_sr": 350, "lines": [{"frequency_cm-1": 183, "symmetry": "Eg", "area_percent_of_strongest": 13, "kinetic_energy_and_motion": "Ge 67%, O 32%"}, {"frequency_cm-1": 247, "symmetry": "Eg", "area_percent_of_strongest": 11, "kinetic_energy_and_motion": "Ga 56%, O 39%"}, {"frequency_cm-1": 341, "symmetry": "A1g", "area_percent_of_strongest": 58, "kinetic_energy_and_motion": "Ge 89%"}, {"frequency_cm-1": 353, "symmetry": "Eg", "area_percent_of_strongest": 26, "kinetic_energy_and_motion": "O 52%, Ga 41%"}, {"frequency_cm-1": 458, "symmetry": "A1g", "area_percent_of_strongest": 100, "kinetic_energy_and_motion": "O 94%"}, {"frequency_cm-1": 460, "symmetry": "Eg", "area_percent_of_strongest": 6, "kinetic_energy_and_motion": "O 84%"}, {"frequency_cm-1": 722, "symmetry": "Eg", "area_percent_of_strongest": 54, "kinetic_energy_and_motion": "O 93%; stretches Ge–O"}, {"frequency_cm-1": 797, "symmetry": "A1g", "area_percent_of_strongest": 78, "kinetic_energy_and_motion": "O 94%; stretches Ge–O"}], "optical_modes_by_where_symmetry_allows_them": {"Raman": "3A1g + 5Eg", "infrared": "3A2u + 4Eu", "neither Raman nor infrared": "A1u + 2A2g"}, "mean_electronic_permittivity": 3.71}, "ground_state": {"method": "r²SCAN", "program": "dft", "energy_above_hull_meV_per_atom": 44, "magnetic_order": "none"}, "notes_on_the_results": {"notes": ["The line at 797 cm⁻¹ is 78% as strong as the strongest, so the calculation's error could make them change places.", "In the vibration at 458 cm⁻¹, with the largest move of an atom taken as 0.1 Å, the first-order changes of length include +0.02 Å for Ge–O (1.79 Å long), +0.02 Å for Ga–O (1.97 Å long) and +0.04 Å for Ge–Ge (2.42 Å long).", "A separate calculation of its harmonic spectrum, by frozen waves, found no imaginary mode at its own wavevectors."]}, "run_times": {"this_property": ["r²SCAN DFPT Γ-point phonons, permittivity and Born charges with their ground state (10 atoms, 81 k-points, further k-points of its own for the field's response): 43 s on 4 vCPUs (AMD EPYC 9R45).", "r²SCAN DFPT Raman tensors and χ⁽²⁾ with their ground state (10 atoms, 48 k-points, 448-point k-mesh for the density and further k-points of its own for the field's response): 58 s on 16 vCPUs (AMD EPYC).", "Together these used 18 vCPU-minutes."]}}